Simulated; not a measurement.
{"formula": "Ti2Pd3", "space_group": "Cmcm", "property": "surface energy and work function", "of": {"face": "(1 0 0)", "termination": "Pd, with Ti at 1.24 Å beneath it as cut"}, "method": {"name": "r²SCAN on a slab", "program": "dft", "known_error": "In our r²SCAN tests, work functions were 0.2 eV too low on average and up to 0.7 (37 faces of 16 crystals), and five elements' mean surface energies within 21% of measurement; compounds' are untested."}, "notes": ["The surface stress is rough: in our test on one face of a metal, it went from 0.8 to 1.9 N/m with the mesh and the thickness.", "The cut breaks 37.1 Pd–Pd (2.81 to 2.83 Å) and 18.5 Ti–Pd (2.82 Å) bonds per nm², for the two new faces together.", "The slab is bare and stoichiometric. A learned potential (PET-OMat) chose its cut and starting positions, from which r²SCAN relaxed it. A reconstruction may have been missed, and no other thickness was tried."], "structure": {"cell": {"a": 14.292, "b": 4.689, "c": 4.599}, "sites": [["Ti", "8g", 0.108, 0.2304, 0.25], ["Pd", "4c", 0, 0.704, 0.25], ["Pd", "8g", 0.1946, 0.7192, 0.25]], "relaxed_in": "r²SCAN", "starting_structure": "a measured one from the Crystallography Open Database", "slab": {"atoms": 20, "thickness_A": 14.3, "surface_cell": {"a": 4.6, "b": 4.69, "gamma": 90.0}}}, "values": {"surface_energy_J_per_m2": 1.97, "work_function_eV": 4.75, "tensile_surface_stress_averaged_over_directions_N_per_m": 3.9, "outer_atoms_move_out_from_slab_middle_A": {"Pd": 0.05}}, "ground_state": {"method": "r²SCAN", "program": "dft", "energy_above_hull_meV_per_atom": 0, "magnetic_order": "none"}, "run_times": {"this_property": ["The learned potential PET-OMat, screening and relaxations of candidate slabs, 3 runs (at most 112 atoms): from 29 s (1 face) to 2.4 min (14 faces) on 16 vCPUs (Intel Xeon), summing to 3.4 min.", "r²SCAN relaxation in a fixed cell, 4 runs (cell with vacuum): from 57 s (20 atoms, 64 k-points, 4 steps) to 2.9 min (30 atoms, 40 k-points, 5 steps) on 16 vCPUs, summing to 8.4 min.", "r²SCAN single point, 7 runs: from 18 s (10 atoms, 2,160 k-points) to 2.0 min (30 atoms, 96 k-points, cell with vacuum) on 16 vCPUs, summing to 6.4 min.", "Together these used 4.9 vCPU-hours.", "These runs were for 4 cuts of its faces together."]}}